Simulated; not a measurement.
{"formula": "Ag2S", "space_group": "Cmcm", "property": "lattice thermal conductivity", "of": {"temperature_K": 600}, "method": {"name": "the phonons' Boltzmann equation with three-phonon, four-phonon and isotope scattering, and wave-like tunnelling between branches, on forces from r²SCAN", "program": "The DFT code, phono3py 4.13 and FourPhonon 1.3, with our own scripts for the force constants", "known_error": "In our tests near 300 K, some in PBEsol, crystals that were too anharmonic for this method or had imaginary modes came out at 0.3 to 4 times the measured value."}, "notes": ["An element's sites are numbered in the order in which the structure lists them.", "Wavevectors q are in the reciprocal axes of the conventional cell.", "The remaining notes are on the crystal's structure and ground state.", "r²SCAN puts Cu's and Ag's filled d levels too high, so such a compound's gap is typically 0.6 to 1.1 eV too narrow, and can close."], "caution": "Some of these results are doubtful; see the notes after them.", "structure": {"cell": {"a": 4.761, "b": 6.962, "c": 7.379}, "sites": [["Ag", "4a", 0, 0, 0], ["Ag", "4c", 0, 0.3869, 0.25], ["S", "4c", 0, 0.775, 0.25]], "relaxed_in": "r²SCAN", "starting_structure": "a calculated one from the Materials Project"}, "values": {"conductivity_W_per_m_K": null}, "ground_state": {"method": "r²SCAN", "program": "dft", "energy_above_hull_meV_per_atom": 0, "magnetic_order": "none"}, "notes_on_the_results": {"notes": ["The conductivity isn't settled, since in displacements as large as thermal motion's at 600 K the cubic forces are 41.0% of the harmonic ones, and we trust force constants of the lattice at rest only up to 30%. The fitted force constants give no imaginary phonon.", "Its phonons' widths are on average 71.6% of their frequencies, counting none as over 100%, where we trust this perturbation theory only up to 8%. Without four-phonon scattering, whose calculated rates are unsure once they are so high, the mean width would be 33.6%. The solution itself came to 0.32 W/(m K), as a mean over directions. That and the figures below may be far off, and count as no values. In our tests, crystals that were too anharmonic mostly came out at 0.4 to 0.9 times their measured conductivities, but CuI at 4 times. The force constants were fitted to the forces in 156 randomly displaced supercells, with Born charges found by perturbation theory with r²SCAN.", "By direction, the solution came to 0.30 W/(m K) along a, 0.32 along b and 0.34 along c.", "The heat capacity is 2.01 MJ/(m³ K). In displacements as large as classical thermal motion's, the cubic forces are 41% of the harmonic ones. The strongest bonds set that figure, which says little of a loosely held atom. Over all the modes, most of which carry little heat, the phonons' widths are on average 71.6% of their frequencies, and would be 33.6% without four-phonon scattering. Four-phonon collisions make 66% of the scattering of those that carry the heat.", "Half of the heat is carried by phonons below 95 cm⁻¹, and nine tenths below 253, in a spectrum that reaches 310 and whose widest gap runs from 131 to 220. Half is carried by free paths of over 0.17 nm, in modes that hold 7.1% of the heat capacity. Half is carried by phonons that are faster than 1.7 km/s, and half by those that live longer than 0.08 ps. These medians follow whichever modes still carry the heat, so more scattering can raise them.", "By frequency, in steps of 50 cm⁻¹ from zero, the shares of the heat are 18, 33, 27, 0, 11 and 11%, with 1% above 300. By branch, counted from the lowest at each wavevector, the first 6 carry 5, 5, 3, 0, 1 and 1%, and the other 12 together 84%.", "These are the 8 modes with the largest shares of the heat on this mesh of 2,106 wavevectors, each with its number of equivalent wavevectors, its frequency, speed and lifetime, and their joint share: branch 3 at q = (1/13, 0, 0), ×2, 22 cm⁻¹, 3.8 km/s, 0.38 ps, 0.6%; branch 2 at q = (0, 1/9, 0), ×2, 6 cm⁻¹, 1.1 km/s, 4.9 ps, 0.6%; branch 2 at q = (0, 1/9, 1/9), ×4, 8 cm⁻¹, 1.1 km/s, 2.7 ps, 0.6%; branch 1 at q = (0, 1/9, 1/9), ×4, 8 cm⁻¹, 1.2 km/s, 1.9 ps, 0.5%; branch 3 at q = (1/13, 1/9, 1/9), ×8, 27 cm⁻¹, 3.1 km/s, 0.13 ps, 0.4%; branch 3 at q = (1/13, 0, 1/9), ×4, 24 cm⁻¹, 3.5 km/s, 0.17 ps, 0.4%; branch 2 at q = (0, 0, 1/9), ×2, 6 cm⁻¹, 1.1 km/s, 3.0 ps, 0.4%; branch 1 at q = (1/13, 0, 0), ×2, 6 cm⁻¹, 1.0 km/s, 3.1 ps, 0.4%. The modes nearest Γ also stand for the longer waves that the mesh misses, so their shares, and those of the lowest frequencies, depend on the mesh. The four-phonon rates are sampled at random, so the lifetime and share of a mode that is scattered mostly that way can be far off.", "It would be 46% higher without four-phonon scattering, the same with one isotope of each element, and the same by relaxation times, which treat every collision as resisting the flow. Tunnelling between modes gives 82% of it, or 0.26 W/(m K), which is left out of the shares of the heat above. In grains of 100 nm, whose walls scatter every phonon, it is 0.32 W/(m K), or 100% as much. That includes 0.26 W/(m K) of tunnelling, which was calculated again with the walls' scattering added to the modes' widths. Of the heat in those grains, tunnelling aside, half is carried below 95 cm⁻¹ and nine tenths below 253, and the lowest three branches carry 14%. With tunnelling, the conductivity within such a grain is 0.30 W/(m K) along a, 0.32 along b and 0.34 along c. Tunnelling isn't calculated again for the mean values without four-phonon scattering and with one isotope of each element, but is held at 0.26 W/(m K).", "By the fitted force constants, the lowest optical mode at Γ is 33 cm⁻¹, with 100% of its kinetic energy on Ag (72% on Ag1 and 28% on Ag2); and the lowest mode of the waves that double the cell, at q = (0, 0, 1/2), is 21 cm⁻¹, moving the atoms mostly along b, with 86% of its kinetic energy on Ag (49% on Ag2 and 36% on Ag1) and 14% on S. Under 40 cm⁻¹ the fit can be off by tens of cm⁻¹, and can hide a weak instability. A mode can be low because its atoms are heavy, so these shares needn't show which atom is held most loosely.", "At 600 K its phonons are strongly damped. Heat then also shifts their frequencies, which is left out, and can change the value by a third or more.", "A separate calculation of its harmonic spectrum, by frozen waves, found no imaginary mode at its own wavevectors.", "The remaining notes are on the crystal's structure and ground state.", "The crystal's relaxation began in space group P2_1/c with 12 atoms in the primitive cell, and ended within 0.03 Å of the higher symmetry of space group Cmcm.", "Only estimates put some other structures of this formula higher, so one may still be lower. They rest partly on a stored DFT result in the DFT code's r²SCAN+rVV10, shifted by a fit to the scale of the DFT code's r²SCAN, and partly on a structure that a learned potential relaxed, and DFT didn't."]}, "run_times": {"this_property": ["Drawing of randomly displaced supercells: 1 s on 4 vCPUs (AMD EPYC).", "r²SCAN single point, 152 runs: from 7 s (18 atoms, 12 k-points) to 40 s (30 atoms, 12 k-points) on 4 vCPUs, summing to 47 min.", "r²SCAN single point, 8 runs (30 atoms): from 7 s (16 k-points) to 22 s (3×3×3 k-mesh) on 16 vCPUs, summing to 1.7 min.", "r²SCAN DFPT permittivity and Born charges with their ground state (6 atoms, 144 k-points, 600-point k-mesh for the density and further k-points of its own for the field's response): 35 s on 16 vCPUs (AMD EPYC).", "phono3py and FourPhonon, phonon Boltzmann transport with three-phonon scattering and randomly sampled four-phonon processes, after a fit of force constants to given forces (6 atoms, 2,106 three-phonon q-points): 7.5 min on 16 vCPUs (AMD EPYC).", "Together these used 5.8 vCPU-hours."]}}